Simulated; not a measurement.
{"formula": "SnSb3(PO4)4", "space_group": "Pm", "property": "electric field gradients and quadrupole couplings", "method": {"name": "r²SCAN", "program": "dft", "known_error": "In our tests on 74 crystals, none a known magnet or with a U, 83 quadrupole couplings lay typically 10% from the measured ones, but small ones can be far off, and in four salts with nearly degenerate d orbitals Fe's Mössbauer splittings were mostly 1.6 to 3 times too large."}, "notes": ["The gradients are for atoms at rest. Vzz is the tensor's principal value of largest size. A coupling is the size of eQVzz/h, for the isotope's tabulated quadrupole moment Q (Stone, IAEA, INDC(NDS)-0833, 2021). A site's number counts its element's sites in the structure's order.", "Spin–orbit coupling is left out, which can move the gradients at and beside Sn and Sb. In our tests it moved some heavy elements' by next to nothing, and Bi's in Bi₂Se₃ by over half.", "The gradients are those of the magnetic state, whose order, uneven filling of the orbitals or slight distortion can give a site a gradient or an asymmetry that the structure's symmetry forbids. Where it makes a site's atoms differ, the largest is given. An NQR line leaves out the hyperfine field of that order, which would split it.", "The remaining notes are on the crystal's structure and ground state.", "r²SCAN can choose the wrong magnetic order, or give one to a crystal that really has none."], "caution": "Some of these results are doubtful; see the notes after them.", "structure": {"cell": {"a": 5.173, "b": 6.716, "c": 9.555, "beta": 89.17}, "sites": [["Sn", "1a", 0.1983, 0, -0.0249], ["Sb", "1a", 0.0121, 0, 0.4665], ["Sb", "1b", 0.6971, 0.5, 0.1516], ["Sb", "1b", 0.4996, 0.5, 0.6473], ["P", "1a", 0.6606, 0, 0.1959], ["P", "1a", 0.5392, 0, 0.6928], ["P", "1b", 0.1428, 0.5, 0.9178], ["P", "1b", 0.0432, 0.5, 0.4196], ["O", "1a", 0.3693, 0, 0.1644], ["O", "1a", 0.5357, 0, 0.8537], ["O", "1a", 0.6727, 0, 0.3572], ["O", "1a", 0.8318, 0, 0.6525], ["O", "1b", 0.334, 0.5, 0.4583], ["O", "1b", 0.8511, 0.5, 0.9588], ["O", "1b", 1.0407, 0.5, 0.2571], ["O", "1b", 1.1512, 0.5, 0.7562], ["O", "2c", 0.2791, 0.3168, 0.9772], ["O", "2c", 0.4005, 0.1827, 0.6339], ["O", "2c", 0.801, 0.182, 0.1331], ["O", "2c", 0.9034, 0.317, 0.4778]], "relaxed_in": "r²SCAN", "starting_structure": "a calculated one from the Alexandria database"}, "values": {"sites": {"Sn": {"Vzz_1e21_V_per_m2": -10.8, "asymmetry": 0.36}, "Sb1": {"Vzz_1e21_V_per_m2": -31.4, "asymmetry": 0.02, "Vzz_axis": "at 40° to its shortest bond (to O)", "isotope": "121Sb", "quadrupole_coupling_size_MHz": 412, "highest_NQR_line_MHz": 124}, "Sb2": {"Vzz_1e21_V_per_m2": -31.0, "asymmetry": 0.0, "Vzz_axis": "at 43° to its shortest bond (to O)", "isotope": "121Sb", "quadrupole_coupling_size_MHz": 407, "highest_NQR_line_MHz": 122}, "Sb3": {"Vzz_1e21_V_per_m2": -29.3, "asymmetry": 0.16, "Vzz_axis": "at 41° to its shortest bond (to O)", "isotope": "121Sb", "quadrupole_coupling_size_MHz": 385, "highest_NQR_line_MHz": 115}, "P1": {"Vzz_1e21_V_per_m2": -0.72, "asymmetry": 0.7}, "P2": {"Vzz_1e21_V_per_m2": 1.67, "asymmetry": 0.47}, "P3": {"Vzz_1e21_V_per_m2": 1.52, "asymmetry": 0.92}, "P4": {"Vzz_1e21_V_per_m2": -1.91, "asymmetry": 0.36}, "O1": {"Vzz_1e21_V_per_m2": 10.7, "asymmetry": 0.56, "isotope": "17O", "quadrupole_coupling_size_MHz": 6.6, "highest_NQR_line_MHz": 1.88}, "O2": {"Vzz_1e21_V_per_m2": 9.61, "asymmetry": 0.87, "isotope": "17O", "quadrupole_coupling_size_MHz": 5.95, "highest_NQR_line_MHz": 1.61}, "O3": {"Vzz_1e21_V_per_m2": 10.4, "asymmetry": 0.71, "isotope": "17O", "quadrupole_coupling_size_MHz": 6.44, "highest_NQR_line_MHz": 1.79}, "O4": {"Vzz_1e21_V_per_m2": 11.7, "asymmetry": 0.58, "isotope": "17O", "quadrupole_coupling_size_MHz": 7.25, "highest_NQR_line_MHz": 2.06}, "O5": {"Vzz_1e21_V_per_m2": 11.6, "asymmetry": 0.61, "isotope": "17O", "quadrupole_coupling_size_MHz": 7.2, "highest_NQR_line_MHz": 2.03}, "O6": {"Vzz_1e21_V_per_m2": 11.3, "asymmetry": 0.71, "isotope": "17O", "quadrupole_coupling_size_MHz": 7.02, "highest_NQR_line_MHz": 1.95}, "O7": {"Vzz_1e21_V_per_m2": 10.7, "asymmetry": 0.78, "isotope": "17O", "quadrupole_coupling_size_MHz": 6.59, "highest_NQR_line_MHz": 1.81}, "O8": {"Vzz_1e21_V_per_m2": 10.4, "asymmetry": 0.79, "isotope": "17O", "quadrupole_coupling_size_MHz": 6.43, "highest_NQR_line_MHz": 1.76}, "O9": {"Vzz_1e21_V_per_m2": 9.45, "asymmetry": 0.72, "isotope": "17O", "quadrupole_coupling_size_MHz": 5.85, "highest_NQR_line_MHz": 1.62}, "O10": {"Vzz_1e21_V_per_m2": 9.28, "asymmetry": 0.56, "isotope": "17O", "quadrupole_coupling_size_MHz": 5.74, "highest_NQR_line_MHz": 1.63}, "O11": {"Vzz_1e21_V_per_m2": 8.81, "asymmetry": 0.73, "isotope": "17O", "quadrupole_coupling_size_MHz": 5.45, "highest_NQR_line_MHz": 1.51}, "O12": {"Vzz_1e21_V_per_m2": 9.0, "asymmetry": 0.58, "isotope": "17O", "quadrupole_coupling_size_MHz": 5.57, "highest_NQR_line_MHz": 1.58}}}, "ground_state": {"method": "r²SCAN", "program": "dft", "energy_above_hull_meV_per_atom": 56, "magnetic_order": "ferromagnetic", "kind_of_order_is_decided_in_this_method": false}, "notes_on_the_results": {"notes": ["By Löwdin's projections, Sb1's p orbital along the axis of Vzz holds 0.72 electrons, and the two across it 0.47 each on average; Sb2's p orbital along the axis of Vzz holds 0.73 electrons, and the two across it 0.47 each on average; Sb3's p orbital along the axis of Vzz holds 0.72 electrons, and the two across it 0.47 each on average. These counts move charge from anions to cations, so they compare only between sites with like neighbours, and to about 0.03 electron. In our tests such counts followed large changes of a gradient, but not always those of about 10%.", "Where the asymmetry is near 1, Vzz's sign and axis say little.", "The remaining notes are on the crystal's structure and ground state.", "The crystal's relaxation moved far from the starting structure.", "The magnetic order is undecided, since a rougher run with opposed spins, which are slight within the atomic spheres, ended near or below parallel spins and wasn't followed up.", "In r²SCAN, a gap as narrow as this crystal's is often half the real one, or less."]}, "run_times": {"this_property": ["r²SCAN single point with electric field gradients (24 atoms, 120 k-points, spin-polarised): 53 s on 16 vCPUs (AMD EPYC).", "r²SCAN single point (24 atoms, 120 k-points, spin-polarised): 55 s on 16 vCPUs (AMD EPYC).", "Together these used 29 vCPU-minutes."]}}